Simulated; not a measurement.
{"formula": "YScO2Se", "space_group": "P2_1/m", "property": "point defect", "of": {"defect": "Y vacancy"}, "method": {"name": "HSE06 supercell at one k-point, with the atoms held where r²SCAN left them after a search in PBEsol, and corrected for its size", "program": "VASP 6.6.1, with our DFT code for the band gap and the permittivities, and pydefect 0.10.1 for the correction", "known_error": "This sort of defect wasn't checked systematically, but donors' levels deeper than 0.1 eV were 0.3 eV from measured ones on average, and anion vacancies' 0.5 eV; it binds localised holes less deeply than our study in r²SCAN, by up to 2 eV in the widest gaps."}, "notes": ["Charges from +1 to −3 were calculated, in a supercell of 60 atoms whose images lie 10.1 Å apart. There, at one mean-value k-point, away from Γ, VASP relaxed 35 defect structures with PBEsol, and then, with r²SCAN, the best at each charge that the defect held. A relaxation stops, often at its first step in the second functional, once it is predicted to gain under 4 meV more in the first or 8 meV in the second, and that gain is counted. One that runs out of steps may have up to 50 meV left. The size correction (after Kumagai and Oba) uses a static permittivity of 11 to 21 by axis.", "Only the nearest neighbours are listed, so longer bonds may be left out.", "The remaining notes are on the crystal's structure and ground state.", "The gap in r²SCAN is typically 20 to 30% too narrow, by our tests."], "caution": "Some of these results are doubtful; see the notes after them.", "structure": {"cell": {"a": 6.378, "b": 3.935, "c": 7.322, "beta": 110.66}, "sites": [["Y", "2e", 0.1879, 0.25, 0.4343], ["Sc", "2e", 0.1562, 0.25, 0.9269], ["O", "2e", 0.9691, 0.25, 0.1038], ["O", "2e", 0.9861, 0.25, 0.6333], ["Se", "2e", 0.5328, 0.25, 0.2551]], "relaxed_in": "r²SCAN", "starting_structure": "a calculated one from the Alexandria database"}, "values": {"host_band_gap_eV": 3.25, "stable_charges": null, "transition_levels": [{"charges": "+1/-1", "above_valence_band_eV": null, "below_conduction_band_eV": null}, {"charges": "-1/-3", "above_valence_band_eV": 0.93, "below_conduction_band_eV": 2.32}]}, "ground_state": {"method": "r²SCAN", "program": "our DFT code", "energy_above_hull_meV_per_atom": 5, "magnetic_order": "none"}, "notes_on_the_results": {"notes": ["VASP then ran HSE06 on four of the defect's structures and on the perfect cell, with the atoms held. Those are the states that were stable in r²SCAN or might become so, and the hybrid hasn't tested any other charge. The valence-band top is the perfect cell's highest level, moved by r²SCAN's step from its k-point to the true top, and the gap of 3.2 eV is HSE06's by our DFT code.", "As the Fermi level rises through the gap, the defect's charge seems to go from +1 to −1, then −3. (+1/−1) isn't settled: at a charge of 0, its hole might trap itself in so polar a crystal, and no distortion that would trap it was calculated. Whatever that state's energy, the charges +1 and −1 cross 0.62 eV above the valence-band top and 2.63 eV below the conduction-band bottom, so the acceptor level is at least that deep. The charge of +1 may not be stable at all, since the state at a charge of 0 may lie lower. (−1/−3) lies 0.93 eV above the valence-band top and 2.32 eV below the conduction-band bottom. It takes more than one electron at once (negative U), and there the charge −2 lies 0.28 eV higher.", "Counting from the valence-band top, the study from r²SCAN's energies, in the same gap, has (+1/−1) unsettled at 0.54 eV; (−1/−2) unsettled at 0.65 eV; (−2/−3) at 0.93 eV. That study's energy at a charge of −2 isn't plain r²SCAN's, whose self-interaction tends to spread a carrier. The trapped hole's energy is taken from its orbital, as calculated in the same structure without that carrier.", "At a charge of −3, its 4 nearest O (at first 2.23 to 2.33 Å away) move by 0.1 to 0.3 Å outwards. At a charge of −1, its 4 nearest O (at first 2.23 to 2.33 Å away) move by 0.1 to 0.4 Å outwards, and two Se have formed a bond of 2.41 Å. At a charge of +1, one Se atom nearby moves 2.6 Å, into the empty site, and then has 2 Se at 2.38 Å.", "With self-interaction taken out, the study in r²SCAN traps a hole 0.93 eV from the valence-band top, at a charge of −2. Methods can differ by half an eV or more on such a carrier, even on one structure.", "At a charge of +1 at least one starting structure didn't settle, or rearranged the whole cell, and is left out. At a charge of −1 or above, the vacancy's holes can bond the anions around it in many ways. So further starting structures brought those anions together, or moved one towards the empty site. The most promising new structures, if any, were also relaxed in r²SCAN, and count where it finds them clearly lower. A still lower one isn't ruled out.", "HSE06 often makes so wide a gap too narrow, by a few tenths of an eV or, in the widest, by over 2 eV, so levels may lie further from one edge or both than is given, and one just inside the true gap may be missed."]}, "run_times": {"this_property": ["Our DFT code, r²SCAN single point (10 atoms, 54 k-points): 9 s on 4 vCPUs (AMD EPYC).", "Our DFT code, HSE06 single point with band energies (10 atoms, 54 k-points, bands at 3 k-points): 46 s on 16 vCPUs (AMD EPYC).", "Our DFT code, r²SCAN single point with band energies (10 atoms, 120 k-points, bands at 4 k-points): 12 s on 4 vCPUs (AMD EPYC).", "Our DFT code, r²SCAN DFPT Γ-point phonons, permittivity and Born charges with their ground state (10 atoms, 54 k-points, further k-points of its own for the field's response): 26 s on 16 vCPUs (AMD EPYC).", "pydefect, finite-size charge corrections, 51 runs: 2 to 6 s each on 4 vCPUs, summing to 2.3 min.", "Its runs, timed or not, include those on the perfect crystal, and the semilocal search for the defect's structures."]}}